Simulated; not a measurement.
{"property": "capture of carriers at a defect's level", "host": "β-Ga₂O₃", "formula": "Ga2O3", "space_group": "C2/m", "defect": "S on a site of O next to Ti on a site of Ga", "symbol": "S_O–Ti_Ga", "level": "(+3/+2)", "lies_on": "site 1 of O's 3 kinds (3 Ga at a mean 1.91 Å in the crystal) and site 2 of Ga's 2 kinds (6 O at a mean 2.00 Å in the crystal)", "series": ["Capture at the levels of S_O–Ti_Ga in β-Ga₂O₃", "Capture at the (+3/+2) level of S_O in β-Ga₂O₃, alone and with a neighbouring defect", "Capture at the (+3/+2) level of Ti_Ga in β-Ga₂O₃, alone and with a neighbouring defect"], "method": "Every value is calculated by DFT, and not measured, in our plane-wave PAW DFT code. Each is under its method's name: the screened hybrid HSE06; DD-r²SCAN, which is r²SCAN with a share of 1/ε∞ = 0.265 of unscreened exact exchange; the middle-range hybrid HISS; or plain r²SCAN, whose gap is too narrow. The cell has 170 sites, on r²SCAN's lattice, with one mean-value k-point and smooth cutoffs centred on 510 eV (HSE06 and HISS) and 540 eV (DD-r²SCAN and r²SCAN). Each charge's start came from a search of many sites, shapes and spins in r²SCAN and HSE06, on an earlier build. HSE06 relaxed those starts. To find two states that a downhill path joins, one charge's structure is then given the other charge and relaxed. Each method relaxed both states at those spins, and followed each along the line through the minima, with closed shells kept unpolarised. Lower electronic states were searched for at both minima's structures, and not at the other points. The points take a looser SCF tolerance than the default, which moved a test's energy by under 0.2 meV. Where the carrier leaves its orbital on the defect, the difference of the two curves is extended as a straight line. Levels have Kumagai and Oba's correction (Phys. Rev. B 89, 195205), and count from that method's own band edges. The ions beyond the cell are added, as a second vibration that a point charge displaces, to the relaxation energies, Huang–Rhys factors, light, barriers and cross-sections. Cross-sections follow Alkauskas, Yan and Van de Walle (Phys. Rev. B 90, 075202), on each method's anharmonic curves. All take HSE06's electron–phonon coupling with the bands within 26 meV of the edge, uncorrected for the cell's charge, and a point charge's Sommerfeld factor at HSE06's harmonic mean mass. That analysis is by our own code. There is no spin–orbit coupling, dispersion term, vibrational entropy or narrowing of the gap by vibrations.", "lab_check": {"result": "This kind missed most of the marks that were set before it was compared with measurements. Only its levels passed. The figures are HSE06's, mostly for Si, Ge and GaN, and no gate oxide or silicon nitride was checked.", "levels": "Passed in HSE06 and DD-r²SCAN, and missed in the other two. 55 of 57 were found, and missed by 0.13 eV on average (10% of the gap), and by up to 0.67. DD-r²SCAN's missed by 0.13, HISS's by 0.18 and r²SCAN's by 0.28. Differences within a host missed by 0.14 eV, which is 90% of their mean size, though those over 0.2 eV had the right sign in 93% of pairs. The only three in oxides (Ga₂O₃ and ZnO) were all about 0.4 eV too shallow (34 to 71% of their depth). HSE06's gaps of GaN and AlN are 8% too narrow, and the other hybrids' 5 to 16% too wide. Oxides' gaps may be further off.", "relaxation_energies": "Missed. 20 were too large by 0.17 eV on average (53% of the measured mean), as an offset and not a factor, and the other hybrids' were larger still. In GaN about 0.07 eV of that comes from how the measured ones are defined. Changes within a host were good to 28%, and those over 0.1 eV had the right sign in 96% of pairs. Ten phonon energies were 37% too low, largely as they leave out the ions beyond the cell.", "light": "Missed. All 16 energies were too low, by 0.45 eV on average (17%; DD-r²SCAN's missed by 12% and HISS's by 11%) and by up to 1.3 in ZnO, though changes over 0.2 eV within a host all had the right sign. Ten widths in GaN were within 11% on average, but their order was unreliable.", "cross_sections": "Missed badly. 30 of 44 got a value. The 16 that release under three times their relaxation energy were off by a median factor of 10, and by up to 10⁵. The other 14 were off by a median factor of about 6,000, and by up to 10¹⁰ or more, nearly all too low, as were all 7 at attractive centres.", "barriers": "Missed. The cross-sections' own had a value for only 11, which missed by 0.02 eV on average, or as much as their size. Of the 16 classical barriers on the curves, 8 were under 0.1 eV, and the rest were 0.12 to 2.3 eV. So a high barrier or a small cross-section here doesn't show that the real capture is slow."}, "known_error": "A random sample, of 69 levels of 25 defects, was repeated in HSE06 in a cell about twice as large, at one k-point. In gaps over 2 eV the levels moved by 0.3% of the gap on average, the relaxation energies by 1.5% of their mean and the barriers by 5% of theirs. In narrower gaps those were 1.3%, 7% and 27%, the last mostly in a few cases. Cross-sections typically moved under twofold, but at worst by over 10⁵ (in Ge). By the later, fuller set of those repeats, about one in nine distances between the minima, and one in seven Huang–Rhys factors, moved by 10% or more. Searching 26 crossings in all coordinates changed their barriers by about 20% of their mean, and lowered 5 by over 0.1 eV. In a small cell, VASP's HSE06 repeated 172 sums of the two relaxation energies to 0.3% of their mean in the wider gaps, and to 0.5% in the narrower. In one more it ended in another electronic state, and was 55% higher. A barrier that rests on an extended curve is rough. Searching 61 defects again, with three times the random moves, found a lower state at 7 of their 183 stable charges (4%).", "definitions": "Q is the mass-weighted distance along the straight line from the higher charge's minimum (x = 0) to the lower's (x = 1). A charge's relaxation energy is its energy at the other's structure above its own minimum. Its phonon energy is from the cell's curvature along Q about that minimum, and its Huang–Rhys factor counts the phonons in its relaxation. A barrier on the curves is the least classical energy at which the two states meet, with the carrier at its band's edge. Tunnelling or a crossing off the line can make a real activation energy far lower, and a repulsive centre's field adds to it. Marcus's is (released − λ)²/4λ, for the mean relaxation energy λ, where the two are within twofold. A capture is inverted if it releases more than the final charge's relaxation energy. Light's energies are vertical ones, between the level and that band's edge. They're given where they lie in the gap and both charges keep the carrier on the defect, and don't show that it glows. A width is at half height, for a Gaussian. It takes one vibration along the line for all those in the cell, and so is narrower than they would give wherever soft and stiff ones both take part. A cross-section is for direct capture by many phonons alone, into one final structure, and is the coefficient over √(3kT/m), with the density-of-states mass. It leaves out capture through excited or hydrogen-like states, other vibrations, Auger capture and light, so a real one can be far larger. The carrier is taken to be in its band, though many oxides trap holes by themselves. A host's atom between the sites, with an empty site beside it, has sometimes just swung aside by about 1 Å, with its bonds whole. A small v is a vacancy.", "notes_with_values_in_HSE06_unless_they_name_another_method": ["In this host HSE06 traps a hole with no defect, about 0.24 eV from its band's edge. So a defect binds one only by as much as its level is deeper than that.", "Some of these results are doubtful; see the notes after them."], "band_gap_eV": {"HSE06": 4.21, "DD-r²SCAN": 5.54, "HISS": 5.39, "r²SCAN": 3.02}, "level_above_valence_band_eV": {"HSE06": 1.86, "DD-r²SCAN": 2.44, "HISS": 2.53, "r²SCAN": 0.72}, "distance_between_the_minima_u½Å": {"HSE06": 4.18, "DD-r²SCAN": 5.74, "HISS": 5.88, "r²SCAN": 4.74}, "longest_move_of_an_atom_Å": {"HSE06": 0.64, "DD-r²SCAN": 0.76, "HISS": 0.78, "r²SCAN": 0.68}, "part_of_each_relaxation_energy_from_ions_beyond_the_cell_eV": 0.3, "states": [{"charge": 3, "net_spin_μB": 0, "structure_in_HSE06": "One S lies 0.72 Å from a 3-fold site of O, with 1 O at 1.66 Å, 1 Ga at 2.26 Å and 1 Ti at 2.44 Å. One Ti lies 0.31 Å from a 6-fold site of Ga, with 5 O at 1.86 to 2.08 Å and 1 S at 2.44 Å. Those two atoms are 2.44 Å apart. Of the host's other atoms, these have drawn apart: Ga–O from 1.94 to 2.89 Å.", "relaxation_energy_eV": {"HSE06": 2.67, "DD-r²SCAN": 3.18, "HISS": 3.54, "r²SCAN": 1.81}, "phonon_energy_meV": {"HSE06": 62, "DD-r²SCAN": 69, "HISS": 72, "r²SCAN": 63}, "Huang_Rhys_factor": {"HSE06": 42.0, "DD-r²SCAN": 46.0, "HISS": 49.0, "r²SCAN": 28.0}}, {"charge": 2, "net_spin_μB": 1, "structure_in_HSE06": "One S lies 0.53 Å from a 3-fold site of O, with 2 Ga at 2.23 to 2.50 Å, 1 Ti at 2.41 Å and 3 O at 2.48 to 2.82 Å. One Ti lies on a 6-fold site of Ga, with 5 O at 1.87 to 2.09 Å and 1 S at 2.41 Å. Those two atoms are 2.41 Å apart.", "relaxation_energy_eV": {"HSE06": 1.83, "DD-r²SCAN": 1.88, "HISS": 1.63, "r²SCAN": 1.96}, "phonon_energy_meV": {"HSE06": 33, "DD-r²SCAN": 34, "HISS": 35, "r²SCAN": 30}, "Huang_Rhys_factor": {"HSE06": 50.0, "DD-r²SCAN": 51.0, "HISS": 42.0, "r²SCAN": 58.0}}], "electron_capture": {"reaction": "S_O–Ti_Ga(+3) + e⁻ → S_O–Ti_Ga(+2)", "centre": "attractive", "energy_released_eV": {"HSE06": 2.35, "DD-r²SCAN": 3.1, "HISS": 2.86, "r²SCAN": 2.3}, "barrier_rests_on_an_extended_curve_in": "DD-r²SCAN, HISS and r²SCAN", "barrier_on_the_curves_eV": {"DD-r²SCAN": "0.1 to 0.2, by where the extension begins", "HISS": "0.0 to 0.1, by where the extension begins", "r²SCAN": 0.01}, "Marcus's_barrier_eV": {"HSE06": 0.0, "DD-r²SCAN": 0.03, "r²SCAN": 0.02}, "emitted_light_eV": {"HSE06": 0.52, "DD-r²SCAN": 1.22, "HISS": 1.23, "r²SCAN": 0.35}, "its_width_at_0_K_eV": {"HSE06": 0.4}, "doubts_on_the_cross_section": "The coupling along the line is very weak, as it is where symmetry forbids it, so other vibrations, or a band just past the edge, may carry the capture. An attractive centre often captures much faster through its hydrogen-like states.", "direct_multiphonon_cross_section_at_300_K_cm²": {"HSE06": 2.2e-16, "r²SCAN": 4.7e-15}, "in_HSE06": {"coupling_eV_per_u½Å": 0.0032, "coupling_taken_at": "S_O–Ti_Ga(+2)", "Sommerfeld_factor_at_300_K": 23.0, "coefficient_at_300_K_cm³_per_s": 4.9e-09, "cross_section_cm²": {"150 K": 3.7e-16, "450 K": 1.9e-16}, "its_activation_energy_near_300_K_eV": -0.01}}, "hole_capture": {"reaction": "S_O–Ti_Ga(+2) + h⁺ → S_O–Ti_Ga(+3)", "centre": "repulsive", "energy_released_eV": {"HSE06": 1.86, "DD-r²SCAN": 2.44, "HISS": 2.53, "r²SCAN": 0.72}, "Marcus's_barrier_eV": {"HSE06": 0.02, "DD-r²SCAN": 0.0, "r²SCAN": 0.18}, "absorbed_light_that_frees_the_carrier_eV": {"HSE06": 3.69, "DD-r²SCAN": 4.32, "HISS": 4.16, "r²SCAN": 2.68}, "doubts_on_the_cross_section": "A point charge overstates the repulsion of so heavy or weakly screened a carrier.", "direct_multiphonon_cross_section_at_300_K_cm²": {"HSE06": "under 1e-24", "r²SCAN": "under 1e-24"}, "in_HSE06": {"coupling_eV_per_u½Å": 0.016, "coupling_taken_at": "S_O–Ti_Ga(+3)", "Sommerfeld_factor_at_300_K": 2.8e-09}}, "agreement_between_methods": {"the_level_lies": {"in the gap's lower half": "HSE06, DD-r²SCAN, HISS and r²SCAN"}, "the_lower_barrier_on_the_curves_is": {"the hole's": "HSE06", "the electron's": "r²SCAN"}, "the_electron's_capture_is": {"inverted": "HSE06, DD-r²SCAN, HISS and r²SCAN"}, "the_hole's_capture_is": {"not inverted": "HSE06, DD-r²SCAN, HISS and r²SCAN"}, "range_of_λ_among_the_hybrids_as_percent_of_its_mean": 14}, "atoms_in_HSE06": {"orbital_that_takes_the_carrier": "By Löwdin's projections at x = 0.5 and one k-point, which can make like atoms differ, it has 44% on S1 (mostly p) and 29% on O1 (mostly p), and 2% on the half of the atoms that is furthest from the defect.", "bonds_and_near_distances_that_change_most_Å_from_+3_to_+2": ["O1–S1 1.663 → 2.478", "Ga4–O1 2.885 → 2.086", "Ga2–S1 2.751 → 2.501", "O1–Ga3 2.218 → 2.008", "Ga4–O8 1.909 → 2.039", "O7–Ga5 2.190 → 2.114"], "columns": "atom | place at x = 0, in Å from the defect's middle | move to x = 1, in Å | moments at x = 0 and 1, in μB | Bader charges likewise", "nearest_atoms": ["S1 | 0.52 0.73 -0.83 | -0.12 0.15 0.09 | 0.00 0.47 | 0.00 -0.68", "Ti1 | -0.52 -0.73 0.83 | 0.02 0.00 -0.02 | 0.00 0.01 | 2.38 2.38", "O1 | 1.90 -0.05 -1.33 | 0.38 -0.38 -0.34 | 0.00 0.28 | -1.24 -1.18", "O2 | -2.29 -0.51 0.29 | -0.01 0.00 0.01 | 0.00 0.01 | -1.28 -1.28", "O3 | -0.61 -2.03 2.16 | 0.00 0.00 -0.01 | 0.00 0.00 | -1.29 -1.30", "O4 | -0.14 -2.06 -0.45 | -0.01 0.01 -0.01 | 0.00 0.00 | -1.27 -1.27", "O5 | 1.45 -0.55 1.45 | 0.02 -0.03 -0.06 | 0.00 0.01 | -1.33 -1.33", "O6 | -0.60 1.00 1.98 | 0.01 -0.01 0.04 | 0.00 0.03 | -1.34 -1.34", "Ga1 | -0.68 0.97 -2.73 | 0.02 0.02 0.04 | 0.00 0.01 | 1.88 1.88", "Ga2 | -0.42 2.70 0.84 | 0.00 -0.02 -0.04 | 0.00 0.04 | 2.00 1.98", "Ga3 | 2.73 1.15 -3.01 | 0.00 -0.09 0.05 | 0.00 0.00 | 2.05 2.06", "O7 | 0.84 -1.98 -3.54 | -0.03 -0.02 -0.03 | 0.00 0.00 | -1.33 -1.34", "Ga4 | 2.74 -2.18 -3.09 | -0.06 0.14 0.16 | 0.00 0.01 | 2.02 2.05", "Ga5 | 0.96 -3.59 -5.02 | 0.02 0.03 0.03 | 0.00 0.00 | 2.05 2.05", "O8 | 2.87 -3.59 -4.36 | -0.01 0.05 0.07 | 0.00 0.00 | -1.35 -1.34"]}, "curves_in_HSE06": {"columns": "x | Q in u½Å | the cell's energy in eV above its own minimum, of S_O–Ti_Ga(+3) | of S_O–Ti_Ga(+2). Brackets mark a point that the curve leaves out, as one charge's electrons are changing their state there or before it, and a dash one that wasn't obtained.", "points": ["-0.43 | -1.82 | 2.665 | 4.693", "-0.34 | -1.44 | 1.452 | 3.389", "-0.25 | -1.03 | 0.638 | 2.474", "-0.16 | -0.67 | 0.238 | 1.982", "0.00 | 0.00 | 0.000 | 1.533", "0.17 | 0.70 | 0.169 | 1.255", "0.33 | 1.39 | 0.557 | 0.850", "0.50 | 2.09 | 1.039 | 0.480", "0.67 | 2.79 | 1.534 | 0.213", "0.83 | 3.49 | 1.987 | 0.055", "1.00 | 4.18 | 2.368 | 0.000", "1.27 | 5.31 | (2.890) | 0.190", "1.46 | 6.10 | (3.437) | 0.691", "1.60 | 6.71 | (4.227) | 1.490", "1.73 | 7.24 | – | 2.690"]}, "host_crystal": {"primitive_cell_Å": ["0.0000 3.0398 0.0000", "-1.3888 0.0000 5.6410", "6.1283 -1.5199 0.0022"], "supercell_matrix": [[-2, -2, -1], [-4, 1, 0], [1, -1, -2]], "nearest_image_Å": 12.6, "means_over_directions_in_r²SCAN": {"optical_permittivity": 3.78, "static_permittivity": 11.0, "mean_longitudinal_optical_phonon_meV": 80}, "masses_of_one_band_and_valley_in_HSE06": {"electron": {"density_of_states": 0.27, "harmonic_mean": 0.27}, "hole": {"density_of_states": 3.7, "harmonic_mean": 3.6}}}, "notes_on_the_results": {"notes_with_values_in_HSE06_unless_they_name_another_method": ["At the other charge's structure S_O–Ti_Ga(+3) has a lower electronic state than the one whose values are given: by 0.13 eV in HSE06 (net spin 2 μB), 0.39 eV in DD-r²SCAN (net spin 2 μB), 0.40 eV in HISS (net spin 2 μB) and 0.13 eV in r²SCAN (net spin 2 μB).", "S_O–Ti_Ga(+2) is never the lowest charge (a negative U), by at least 0.55 eV: +3 and +1 are equal at 1.30 eV from the valence band's edge.", "In the search for starts this pair at +3 and +2 lay above its separated parts at every Fermi level, so there it isn't bound, and would last only while they can't move.", "In HSE06 the carrier moves to other atoms on the way to the conduction band, and the curves follow it. Its first orbital might give a lower barrier.", "In HSE06, DD-r²SCAN, HISS and r²SCAN an atom moves by over 0.6 Å, so one straight vibration describes the change only roughly.", "In DD-r²SCAN and HISS an atom ended over 0.25 Å from its start, so the values are for another structure than HSE06's.", "In DD-r²SCAN, HISS and r²SCAN the carrier changes its orbital on the defect between the minima. The curves keep to one orbital, so barriers beyond that change are less sure.", "In r²SCAN the relaxation energy of S_O–Ti_Ga(+3) is from a calculated point that the curves leave out, where the carrier has partly spread. The extended curve passes above it, at 2.24 eV, since the spreading lowers that point and the extension can overshoot."]}, "run_times": ["HSE06 relaxation and search for lower electronic states in our DFT code, 3 runs (170 atoms): 22 to 37 s each on one H100.", "HSE06 in our DFT code: both charges' relaxations, the points of both curves, and the searches for lower electronic states (170 atoms): 316 s on one H100.", "HSE06 relaxation of the perfect supercell, and band edges in the primitive cell, in our DFT code (170 atoms): 19 s on one H200.", "HSE06 electron–phonon couplings with the band edges in our DFT code (170 atoms): 176 s on one H100.", "DD-r²SCAN in our DFT code: both charges' relaxations, the points of both curves, and the searches for lower electronic states (170 atoms): 405 s on one H100.", "DD-r²SCAN relaxation of the perfect supercell, and band edges in the primitive cell, in our DFT code (170 atoms): 17 s on one H200.", "HISS in our DFT code: both charges' relaxations, the points of both curves, and the searches for lower electronic states (170 atoms): 396 s on one H100.", "HISS relaxation of the perfect supercell, and band edges in the primitive cell, in our DFT code (170 atoms): 51 s on one H200.", "r²SCAN in our DFT code: both charges' relaxations, the points of both curves, and the searches for lower electronic states (170 atoms): 1,136 s on 32 vCPUs (Intel Xeon 6975P-C).", "r²SCAN relaxation of the perfect supercell, and band edges in the primitive cell, in our DFT code (170 atoms): 20 s on 32 vCPUs (AMD EPYC)."]}